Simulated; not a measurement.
{"material": "amorphous Ho₂O₃ on GaN", "family": "amorphous insulators on GaN and silicon carbide", "design": {"channel": "GaN", "host": "Ho", "guest": null, "share": 0.1, "nitrogen": 0}, "what": "one periodic stack of amorphous Ho₂O₃ and GaN(0001), with two interfaces", "formula": "Ga120Ho40H18N120O69", "method": "Quenched from the melt with the learned potential PET-MAD, and partly relaxed in r²SCAN (our DFT code) with the channel's inner planes held. The barriers use this stack's line-up, HSE06 edges for the channel, and dielectric-dependent PBE0 edges for the vibrating glass. The channel is two mirrored halves, whose backs are capped with hydrogen and face each other across a gap.", "check_against_measurements": {"summary": "Barriers for holes were compared with 18 photoemission values from three groups, mostly of simple oxides on GaN. A change of insulator within one group's values was 0.63 eV off, against 1.03 eV for predicting no change, but among the metal oxides alone it was hardly better than predicting no change. Barriers for electrons failed the same check (1.6 eV off, no better than no change), and oxynitrides, the interface's own dipole and the other properties are unchecked.", "properties": {"barrier for holes": {"bar": "missed, with an error in a change of 0.63 eV, where 0.5 was allowed and predicting no change gives 1.03", "least_change_taken_as_resolved": "0.65 eV"}}, "failed": {"barrier for electrons": "an error in a change of 1.63 eV, against a bar of 0.50 and 1.60 for predicting no change"}}, "known_limit": "Against 12 measured cases on GaN and SiC, ten of this method's conduction edges were within about 0.8 eV, as often high as low. MgO's was about 3 eV too low, and that of an oxide of Al and Ti 1.5 eV too high. So a change in the barrier for electrons between insulators was no better than predicting none. Where our DFT code holds a lanthanide's 4f shell in the core, it uses pslibrary's PAW files with an added f projector. That projector was set by agreement with VASP, so a repeat in VASP isn't wholly independent.", "caveats": ["The learned potential treated Ho as Y. DFT has Ho with its 4f shell in the core, so the edges leave out any 4f levels.", "By our own rule, a cell is partly crystallised if its cations' strongest Bragg peak is over half a perfect crystal's. Glassy ones have 0.15 to 0.4 of it, and some lie between.", "The hybrid's gaps of these glasses can miss those of real films by about 2 eV either way. Silica's is 9.9 eV against a measured 8.9 (Afanas'ev and Stesmans, 2000), and MgO's barriers on GaN are 2.3 eV for holes and 0.1 for electrons, against a measured 1.2 and 2.8 (Supardan and colleagues, 2019)."], "quench_ps": 13.8, "partly_crystallised": false, "strongest_bragg_peak_of_the_cations": 0.272, "barriers_ev": {"electrons": 0.907, "holes": 1.183}, "r2scan_gap_at_one_k_point_ev": 2.327, "largest_force_left_ev_angstrom": 0.209, "structure_from_learned_potential": {"lattice_angstrom": [[9.567, 5.524, 0.0], [-9.567, 5.524, 0.0], [0.0, 0.0, 45.925]], "sites_fractional": [["Ga", 0.001, 0.5036, 0.6118], ["Ga", 0.1742, 0.8427, 0.6113], ["Ga", 0.9953, 0.9958, 0.6129], ["Ga", 0.1675, 0.3331, 0.6033], ["Ga", 0.3297, 0.6681, 0.6133], ["Ga", 0.3389, 0.1675, 0.6119], ["Ga", 0.5004, 0.5077, 0.6117], ["Ga", 0.6688, 0.8332, 0.6121], ["Ga", 0.5108, 0.9947, 0.6092], ["Ga", 0.6624, 0.3314, 0.613], ["Ga", 0.8314, 0.6578, 0.6105], ["Ga", 0.836, 0.1754, 0.6091], ["N", 0.1671, 0.6709, 0.5976], ["N", 0.3439, 0.0051, 0.5968], ["N", 0.1667, 0.1632, 0.5983], ["N", 0.3318, 0.5031, 0.5969], ["N", 0.4995, 0.8233, 0.5964], ["N", 0.4999, 0.3388, 0.5981], ["N", 0.6684, 0.6683, 0.5969], ["N", 0.8333, 0.0031, 0.5978], ["N", 0.6672, 0.1699, 0.5961], ["N", 0.8309, 0.4914, 0.5966], ["N", 0.0004, 0.8325, 0.5978], ["N", 0.0051, 0.34, 0.5957], ["Ga", 0.167, 0.6673, 0.5551], ["Ga", 0.3348, 0.0004, 0.5545], ["Ga", 0.1666, 0.1639, 0.5542], ["Ga", 0.3353, 0.5029, 0.5539], ["Ga", 0.5, 0.8315, 0.5543], ["Ga", 0.5009, 0.3344, 0.5552], ["Ga", 0.6672, 0.6673, 0.5546], ["Ga", 0.8329, 0.9997, 0.5549], ["Ga", 0.6662, 0.1677, 0.5542], ["Ga", 0.8326, 0.4981, 0.5546], ["Ga", 1.0, 0.8327, 0.5551], ["Ga", 0.9992, 0.3347, 0.5532], ["N", 0.0, 0.5, 0.5405], ["N", 0.1667, 0.8333, 0.5405], ["N", 0.0, 0.0, 0.5405], ["N", 0.1667, 0.3333, 0.5405], ["N", 0.3333, 0.6667, 0.5405], ["N", 0.3333, 0.1667, 0.5405], ["N", 0.5, 0.5, 0.5405], ["N", 0.6667, 0.8333, 0.5405], ["N", 0.5, 0.0, 0.5405], ["N", 0.6667, 0.3333, 0.5405], ["N", 0.8333, 0.6667, 0.5405], ["N", 0.8333, 0.1667, 0.5405], ["Ga", 0.0, 0.5, 0.4978], ["Ga", 0.1667, 0.8333, 0.4978], ["Ga", 0.0, 0.0, 0.4978], ["Ga", 0.1667, 0.3333, 0.4978], ["Ga", 0.3333, 0.6667, 0.4978], ["Ga", 0.3333, 0.1667, 0.4978], ["Ga", 0.5, 0.5, 0.4978], ["Ga", 0.6667, 0.8333, 0.4978], ["Ga", 0.5, 0.0, 0.4978], ["Ga", 0.6667, 0.3333, 0.4978], ["Ga", 0.8333, 0.6667, 0.4978], ["Ga", 0.8333, 0.1667, 0.4978], ["N", 0.1667, 0.6667, 0.4839], ["N", 0.3333, 1.0, 0.4839], ["N", 0.1667, 0.1667, 0.4839], ["N", 0.3333, 0.5, 0.4839], ["N", 0.5, 0.8333, 0.4839], ["N", 0.5, 0.3333, 0.4839], ["N", 0.6667, 0.6667, 0.4839], ["N", 0.8333, 1.0, 0.4839], ["N", 0.6667, 0.1667, 0.4839], ["N", 0.8333, 0.5, 0.4839], ["N", 0.0, 0.8333, 0.4839], ["N", 1.0, 0.3333, 0.4839], ["Ga", 0.1667, 0.6667, 0.4413], ["Ga", 0.3333, 1.0, 0.4413], ["Ga", 0.1667, 0.1667, 0.4413], ["Ga", 0.3333, 0.5, 0.4413], ["Ga", 0.5, 0.8333, 0.4413], ["Ga", 0.5, 0.3333, 0.4413], ["Ga", 0.6667, 0.6667, 0.4413], ["Ga", 0.8333, 1.0, 0.4413], ["Ga", 0.6667, 0.1667, 0.4413], ["Ga", 0.8333, 0.5, 0.4413], ["Ga", 0.0, 0.8333, 0.4413], ["Ga", 1.0, 0.3333, 0.4413], ["N", 0.0, 0.5, 0.4274], ["N", 0.1667, 0.8333, 0.4274], ["N", 0.0, 0.0, 0.4274], ["N", 0.1667, 0.3333, 0.4274], ["N", 0.3333, 0.6667, 0.4274], ["N", 0.3333, 0.1667, 0.4274], ["N", 0.5, 0.5, 0.4274], ["N", 0.6667, 0.8333, 0.4274], ["N", 0.5, 0.0, 0.4274], ["N", 0.6667, 0.3333, 0.4274], ["N", 0.8333, 0.6667, 0.4274], ["N", 0.8333, 0.1667, 0.4274], ["Ga", 0.0, 0.5, 0.3847], ["Ga", 0.1667, 0.8333, 0.3847], ["Ga", 0.0, 0.0, 0.3847], ["Ga", 0.1667, 0.3333, 0.3847], ["Ga", 0.3333, 0.6667, 0.3847], ["Ga", 0.3333, 0.1667, 0.3847], ["Ga", 0.5, 0.5, 0.3847], ["Ga", 0.6667, 0.8333, 0.3847], ["Ga", 0.5, 0.0, 0.3847], ["Ga", 0.6667, 0.3333, 0.3847], ["Ga", 0.8333, 0.6667, 0.3847], ["Ga", 0.8333, 0.1667, 0.3847], ["N", 0.1667, 0.6667, 0.3708], ["N", 0.3333, 1.0, 0.3708], ["N", 0.1667, 0.1667, 0.3708], ["N", 0.3333, 0.5, 0.3708], ["N", 0.5, 0.8333, 0.3708], ["N", 0.5, 0.3333, 0.3708], ["N", 0.6667, 0.6667, 0.3708], ["N", 0.8333, 1.0, 0.3708], ["N", 0.6667, 0.1667, 0.3708], ["N", 0.8333, 0.5, 0.3708], ["N", 0.0, 0.8333, 0.3708], ["N", 1.0, 0.3333, 0.3708], ["H", 0.3333, 1.0, 0.3486], ["H", 0.1667, 0.1667, 0.3486], ["H", 0.3333, 0.5, 0.3486], ["H", 0.5, 0.8333, 0.3486], ["H", 0.6667, 0.6667, 0.3486], ["H", 0.6667, 0.1667, 0.3486], ["H", 0.8333, 0.5, 0.3486], ["H", 0.0, 0.8333, 0.3486], ["H", 1.0, 0.3333, 0.3486], ["Ga", 0.0101, 0.5086, 0.0017], ["Ga", 0.1766, 0.8335, 0.9983], ["Ga", 0.0025, 0.0012, 0.9982], ["Ga", 0.1718, 0.3356, 0.0089], ["Ga", 0.3441, 0.6714, 0.9995], ["Ga", 0.339, 0.1616, 0.9981], ["Ga", 0.4995, 0.494, 0.001], ["Ga", 0.6718, 0.8369, 0.0014], ["Ga", 0.5105, 0.0018, 0.9988], ["Ga", 0.6707, 0.3336, 0.9978], ["Ga", 0.8271, 0.6641, 0.9982], ["Ga", 0.8414, 0.1713, 0.9984], ["N", 0.1777, 0.6717, 0.0147], ["N", 0.3401, 0.9987, 0.0135], ["N", 0.1726, 0.1666, 0.0131], ["N", 0.3376, 0.5019, 0.0154], ["N", 0.5058, 0.8366, 0.0149], ["N", 0.5032, 0.3289, 0.0137], ["N", 0.6641, 0.6645, 0.0145], ["N", 0.841, 0.0056, 0.0139], ["N", 0.6755, 0.1709, 0.0131], ["N", 0.8363, 0.5016, 0.013], ["N", 0.0039, 0.8327, 0.0116], ["N", 0.0043, 0.3362, 0.0148], ["Ga", 0.1688, 0.6684, 0.0566], ["Ga", 0.3344, 0.9993, 0.0558], ["Ga", 0.1675, 0.164, 0.0569], ["Ga", 0.3361, 0.5029, 0.0579], ["Ga", 0.5007, 0.8343, 0.0566], ["Ga", 0.5006, 0.3321, 0.056], ["Ga", 0.6668, 0.6667, 0.0566], ["Ga", 0.8346, 0.0012, 0.0562], ["Ga", 0.6674, 0.1673, 0.0557], ["Ga", 0.8325, 0.5001, 0.0558], ["Ga", 0.0005, 0.8326, 0.0551], ["Ga", 0.998, 0.3331, 0.0576], ["N", 0.0, 0.5, 0.0705], ["N", 0.1667, 0.8333, 0.0705], ["N", 0.0, 0.0, 0.0705], ["N", 0.1667, 0.3333, 0.0705], ["N", 0.3333, 0.6667, 0.0705], ["N", 0.3333, 0.1667, 0.0705], ["N", 0.5, 0.5, 0.0705], ["N", 0.6667, 0.8333, 0.0705], ["N", 0.5, 0.0, 0.0705], ["N", 0.6667, 0.3333, 0.0705], ["N", 0.8333, 0.6667, 0.0705], ["N", 0.8333, 0.1667, 0.0705], ["Ga", 0.0, 0.5, 0.1131], ["Ga", 0.1667, 0.8333, 0.1131], ["Ga", 0.0, 0.0, 0.1131], ["Ga", 0.1667, 0.3333, 0.1131], ["Ga", 0.3333, 0.6667, 0.1131], ["Ga", 0.3333, 0.1667, 0.1131], ["Ga", 0.5, 0.5, 0.1131], ["Ga", 0.6667, 0.8333, 0.1131], ["Ga", 0.5, 0.0, 0.1131], ["Ga", 0.6667, 0.3333, 0.1131], ["Ga", 0.8333, 0.6667, 0.1131], ["Ga", 0.8333, 0.1667, 0.1131], ["N", 0.1667, 0.6667, 0.127], ["N", 0.3333, 1.0, 0.127], ["N", 0.1667, 0.1667, 0.127], ["N", 0.3333, 0.5, 0.127], ["N", 0.5, 0.8333, 0.127], ["N", 0.5, 0.3333, 0.127], ["N", 0.6667, 0.6667, 0.127], ["N", 0.8333, 1.0, 0.127], ["N", 0.6667, 0.1667, 0.127], ["N", 0.8333, 0.5, 0.127], ["N", 0.0, 0.8333, 0.127], ["N", 1.0, 0.3333, 0.127], ["Ga", 0.1667, 0.6667, 0.1697], ["Ga", 0.3333, 1.0, 0.1697], ["Ga", 0.1667, 0.1667, 0.1697], ["Ga", 0.3333, 0.5, 0.1697], ["Ga", 0.5, 0.8333, 0.1697], ["Ga", 0.5, 0.3333, 0.1697], ["Ga", 0.6667, 0.6667, 0.1697], ["Ga", 0.8333, 1.0, 0.1697], ["Ga", 0.6667, 0.1667, 0.1697], ["Ga", 0.8333, 0.5, 0.1697], ["Ga", 0.0, 0.8333, 0.1697], ["Ga", 1.0, 0.3333, 0.1697], ["N", 0.0, 0.5, 0.1836], ["N", 0.1667, 0.8333, 0.1836], ["N", 0.0, 0.0, 0.1836], ["N", 0.1667, 0.3333, 0.1836], ["N", 0.3333, 0.6667, 0.1836], ["N", 0.3333, 0.1667, 0.1836], ["N", 0.5, 0.5, 0.1836], ["N", 0.6667, 0.8333, 0.1836], ["N", 0.5, 0.0, 0.1836], ["N", 0.6667, 0.3333, 0.1836], ["N", 0.8333, 0.6667, 0.1836], ["N", 0.8333, 0.1667, 0.1836], ["Ga", 0.0, 0.5, 0.2262], ["Ga", 0.1667, 0.8333, 0.2262], ["Ga", 0.0, 0.0, 0.2262], ["Ga", 0.1667, 0.3333, 0.2262], ["Ga", 0.3333, 0.6667, 0.2262], ["Ga", 0.3333, 0.1667, 0.2262], ["Ga", 0.5, 0.5, 0.2262], ["Ga", 0.6667, 0.8333, 0.2262], ["Ga", 0.5, 0.0, 0.2262], ["Ga", 0.6667, 0.3333, 0.2262], ["Ga", 0.8333, 0.6667, 0.2262], ["Ga", 0.8333, 0.1667, 0.2262], ["N", 0.1667, 0.6667, 0.2402], ["N", 0.3333, 1.0, 0.2402], ["N", 0.1667, 0.1667, 0.2402], ["N", 0.3333, 0.5, 0.2402], ["N", 0.5, 0.8333, 0.2402], ["N", 0.5, 0.3333, 0.2402], ["N", 0.6667, 0.6667, 0.2402], ["N", 0.8333, 1.0, 0.2402], ["N", 0.6667, 0.1667, 0.2402], ["N", 0.8333, 0.5, 0.2402], ["N", 0.0, 0.8333, 0.2402], ["N", 1.0, 0.3333, 0.2402], ["H", 0.3333, 1.0, 0.2624], ["H", 0.1667, 0.1667, 0.2624], ["H", 0.3333, 0.5, 0.2624], ["H", 0.5, 0.8333, 0.2624], ["H", 0.6667, 0.6667, 0.2624], ["H", 0.6667, 0.1667, 0.2624], ["H", 0.8333, 0.5, 0.2624], ["H", 0.0, 0.8333, 0.2624], ["H", 1.0, 0.3333, 0.2624], ["Ho", 0.1106, 0.8111, 0.7418], ["O", 0.3411, 0.1389, 0.9585], ["O", 0.8405, 0.4887, 0.718], ["Ho", 0.8335, 0.7658, 0.6773], ["O", 0.8981, 0.7328, 0.8562], ["O", 0.3461, 0.1685, 0.6523], ["O", 0.0127, 0.1398, 0.7739], ["O", 0.0631, 0.3943, 0.912], ["O", 0.7844, 0.2286, 0.7701], ["O", 0.2339, 0.7721, 0.7798], ["Ho", 0.2208, 0.1239, 0.8668], ["Ho", 0.1482, 0.6947, 0.6766], ["O", 0.9516, 0.2959, 0.7075], ["O", 0.3539, 0.2876, 0.7771], ["Ho", 0.3809, 0.9689, 0.8081], ["O", 0.9014, 0.1089, 0.9], ["Ho", 0.8388, 0.6739, 0.8094], ["Ho", 0.8902, 0.9305, 0.7532], ["O", 0.6276, 0.3007, 0.6539], ["O", 0.3317, 0.5793, 0.7961], ["O", 0.1239, 0.0181, 0.7395], ["O", 0.0034, 0.5172, 0.6518], ["Ho", 0.9685, 0.296, 0.8685], ["O", 0.2869, 0.7993, 0.8994], ["Ho", 0.1608, 0.0208, 0.6819], ["Ho", 0.4754, 0.3682, 0.6779], ["O", 0.5624, 0.0014, 0.8992], ["O", 0.7742, 0.167, 0.8417], ["O", 0.2656, 0.2479, 0.7016], ["Ho", 0.7859, 0.5346, 0.8795], ["O", 0.6413, 0.6351, 0.7044], ["O", 0.6626, 0.122, 0.6998], ["Ho", 0.5612, 0.7376, 0.8075], ["O", 0.4838, 0.873, 0.8307], ["O", 0.5245, 0.6467, 0.8493], ["Ho", 0.4992, 0.7043, 0.679], ["O", 0.538, 0.1924, 0.8227], ["O", 0.0624, 0.9425, 0.896], ["Ho", 0.8613, 0.0809, 0.8092], ["O", 0.6974, 0.9257, 0.7732], ["Ho", 0.0698, 0.2017, 0.9302], ["O", 0.8893, 0.9992, 0.71], ["Ho", 0.6944, 0.5385, 0.7389], ["O", 0.8993, 0.743, 0.7612], ["Ho", 0.1101, 0.7771, 0.8729], ["Ho", 0.57, 0.6606, 0.9373], ["Ho", 0.8688, 0.914, 0.8705], ["O", 0.4265, 0.1587, 0.895], ["O", 0.9345, 0.5315, 0.7891], ["Ho", 0.4861, 0.317, 0.9334], ["O", 0.0137, 0.0152, 0.9582], ["O", 0.9631, 0.6308, 0.9105], ["Ho", 0.7883, 0.3275, 0.8104], ["O", 0.371, 0.6647, 0.9607], ["O", 0.6311, 0.5745, 0.7869], ["Ho", 0.7862, 0.0481, 0.6743], ["O", 0.7205, 0.4674, 0.8332], ["O", 0.1444, 0.6403, 0.7238], ["O", 0.8622, 0.2217, 0.6475], ["O", 0.4786, 0.7943, 0.7211], ["O", 0.1855, 0.8284, 0.9574], ["Ho", 0.872, 0.3885, 0.935], ["Ho", 0.134, 0.5851, 0.8118], ["Ho", 0.2081, 0.6159, 0.9294], ["O", 0.0189, 0.1172, 0.8469], ["Ho", 0.5052, 0.3698, 0.8117], ["O", 0.0605, 0.5767, 0.854], ["O", 0.0235, 0.3518, 0.8178], ["O", 0.0267, 0.7964, 0.697], ["O", 0.6883, 0.8291, 0.6535], ["O", 0.7831, 0.3329, 0.8886], ["Ho", 0.9942, 0.8154, 0.9392], ["O", 0.4549, 0.0552, 0.7645], ["Ho", 0.6194, 0.0365, 0.7445], ["O", 0.1603, 0.4191, 0.7529], ["Ho", 0.3616, 0.1636, 0.7409], ["O", 0.0375, 0.5213, 0.9628], ["O", 0.8024, 0.6115, 0.6486], ["Ho", 0.8274, 0.3642, 0.6786], ["O", 0.6798, 0.8493, 0.962], ["Ho", 0.4096, 0.4686, 0.8773], ["O", 0.32, 0.9904, 0.707], ["O", 0.8724, 0.1988, 0.958], ["Ho", 0.0869, 0.2271, 0.7256], ["Ho", 0.1966, 0.3306, 0.7955], ["O", 0.5615, 0.9775, 0.6471], ["O", 0.4706, 0.4645, 0.9617], ["Ho", 0.377, 0.9845, 0.93], ["Ho", 0.9544, 0.4216, 0.7451], ["O", 0.7997, 0.6722, 0.9589], ["O", 0.9806, 0.985, 0.653], ["O", 0.2108, 0.8811, 0.6503], ["O", 0.6723, 0.3357, 0.957], ["Ho", 0.3118, 0.6553, 0.7504], ["O", 0.5363, 0.0086, 0.9593], ["O", 0.2306, 0.9526, 0.8416], ["O", 0.3196, 0.6756, 0.6537], ["O", 0.3267, 0.3239, 0.8388], ["Ho", 0.595, 0.1585, 0.8685], ["Ho", 0.482, 0.7975, 0.8768], ["O", 0.6796, 0.8277, 0.9003], ["O", 0.2575, 0.2774, 0.9029], ["O", 0.4708, 0.5223, 0.6509], ["O", 0.5931, 0.5001, 0.9018], ["Ho", 0.4775, 0.0719, 0.6729], ["Ho", 0.7123, 0.0087, 0.9317], ["O", 0.7984, 0.8606, 0.8206], ["O", 0.5436, 0.3368, 0.7203], ["O", 0.3859, 0.6104, 0.9047]]}, "structure_after_r2scan": {"lattice_angstrom": [[9.567, 5.524, 0.0], [-9.567, 5.524, 0.0], [0.0, 0.0, 45.925]], "sites_fractional": [["Ga", 0.9962, 0.5014, 0.6129], ["Ga", 0.1698, 0.8397, 0.6118], ["Ga", 0.9902, 0.9918, 0.6132], ["Ga", 0.1649, 0.3317, 0.604], ["Ga", 0.3243, 0.6648, 0.6128], ["Ga", 0.3337, 0.1643, 0.6123], ["Ga", 0.4957, 0.503, 0.6113], ["Ga", 0.6643, 0.8299, 0.6121], ["Ga", 0.5059, 0.9928, 0.6099], ["Ga", 0.6575, 0.3283, 0.6137], ["Ga", 0.8278, 0.6566, 0.6108], ["Ga", 0.8323, 0.1725, 0.6105], ["N", 0.1616, 0.668, 0.5977], ["N", 0.3396, 0.0024, 0.5971], ["N", 0.1624, 0.1608, 0.5986], ["N", 0.3286, 0.5013, 0.5964], ["N", 0.496, 0.8225, 0.5967], ["N", 0.4956, 0.3347, 0.5981], ["N", 0.6641, 0.6656, 0.5969], ["N", 0.8293, 0.0008, 0.5981], ["N", 0.6643, 0.1677, 0.5968], ["N", 0.8268, 0.4891, 0.5972], ["N", 0.9972, 0.8302, 0.5978], ["N", 0.0009, 0.3374, 0.5967], ["Ga", 0.166, 0.6669, 0.5552], ["Ga", 0.3344, 0.0, 0.5547], ["Ga", 0.1661, 0.1637, 0.5544], ["Ga", 0.3346, 0.5025, 0.5538], ["Ga", 0.4997, 0.8315, 0.5545], ["Ga", 0.5004, 0.3338, 0.5553], ["Ga", 0.6667, 0.6671, 0.5547], ["Ga", 0.8324, 0.9997, 0.5552], ["Ga", 0.6659, 0.1676, 0.5547], ["Ga", 0.8321, 0.4979, 0.555], ["Ga", 0.9996, 0.8324, 0.5552], ["Ga", 0.9985, 0.3345, 0.5538], ["N", 0.0, 0.5, 0.5405], ["N", 0.1667, 0.8333, 0.5405], ["N", 0.0, 0.0, 0.5405], ["N", 0.1667, 0.3333, 0.5405], ["N", 0.3333, 0.6667, 0.5405], ["N", 0.3333, 0.1667, 0.5405], ["N", 0.5, 0.5, 0.5405], ["N", 0.6667, 0.8333, 0.5405], ["N", 0.5, 0.0, 0.5405], ["N", 0.6667, 0.3333, 0.5405], ["N", 0.8333, 0.6667, 0.5405], ["N", 0.8333, 0.1667, 0.5405], ["Ga", 0.0, 0.5, 0.4978], ["Ga", 0.1667, 0.8333, 0.4978], ["Ga", 0.0, 0.0, 0.4978], ["Ga", 0.1667, 0.3333, 0.4978], ["Ga", 0.3333, 0.6667, 0.4978], ["Ga", 0.3333, 0.1667, 0.4978], ["Ga", 0.5, 0.5, 0.4978], ["Ga", 0.6667, 0.8333, 0.4978], ["Ga", 0.5, 0.0, 0.4978], ["Ga", 0.6667, 0.3333, 0.4978], ["Ga", 0.8333, 0.6667, 0.4978], ["Ga", 0.8333, 0.1667, 0.4978], ["N", 0.1667, 0.6667, 0.4839], ["N", 0.3333, 1.0, 0.4839], ["N", 0.1667, 0.1667, 0.4839], ["N", 0.3333, 0.5, 0.4839], ["N", 0.5, 0.8333, 0.4839], ["N", 0.5, 0.3333, 0.4839], ["N", 0.6667, 0.6667, 0.4839], ["N", 0.8333, 1.0, 0.4839], ["N", 0.6667, 0.1667, 0.4839], ["N", 0.8333, 0.5, 0.4839], ["N", 0.0, 0.8333, 0.4839], ["N", 1.0, 0.3333, 0.4839], ["Ga", 0.1667, 0.6667, 0.4413], ["Ga", 0.3333, 1.0, 0.4413], ["Ga", 0.1667, 0.1667, 0.4413], ["Ga", 0.3333, 0.5, 0.4413], ["Ga", 0.5, 0.8333, 0.4413], ["Ga", 0.5, 0.3333, 0.4413], ["Ga", 0.6667, 0.6667, 0.4413], ["Ga", 0.8333, 1.0, 0.4413], ["Ga", 0.6667, 0.1667, 0.4413], ["Ga", 0.8333, 0.5, 0.4413], ["Ga", 0.0, 0.8333, 0.4413], ["Ga", 1.0, 0.3333, 0.4413], ["N", 0.0, 0.5, 0.4274], ["N", 0.1667, 0.8333, 0.4274], ["N", 0.0, 0.0, 0.4274], ["N", 0.1667, 0.3333, 0.4274], ["N", 0.3333, 0.6667, 0.4274], ["N", 0.3333, 0.1667, 0.4274], ["N", 0.5, 0.5, 0.4274], ["N", 0.6667, 0.8333, 0.4274], ["N", 0.5, 0.0, 0.4274], ["N", 0.6667, 0.3333, 0.4274], ["N", 0.8333, 0.6667, 0.4274], ["N", 0.8333, 0.1667, 0.4274], ["Ga", 0.0, 0.5, 0.3847], ["Ga", 0.1667, 0.8333, 0.3847], ["Ga", 0.0, 0.0, 0.3847], ["Ga", 0.1667, 0.3333, 0.3847], ["Ga", 0.3333, 0.6667, 0.3847], ["Ga", 0.3333, 0.1667, 0.3847], ["Ga", 0.5, 0.5, 0.3847], ["Ga", 0.6667, 0.8333, 0.3847], ["Ga", 0.5, 0.0, 0.3847], ["Ga", 0.6667, 0.3333, 0.3847], ["Ga", 0.8333, 0.6667, 0.3847], ["Ga", 0.8333, 0.1667, 0.3847], ["N", 0.1667, 0.6667, 0.3708], ["N", 0.3333, 1.0, 0.3708], ["N", 0.1667, 0.1667, 0.3708], ["N", 0.3333, 0.5, 0.3708], ["N", 0.5, 0.8333, 0.3708], ["N", 0.5, 0.3333, 0.3708], ["N", 0.6667, 0.6667, 0.3708], ["N", 0.8333, 1.0, 0.3708], ["N", 0.6667, 0.1667, 0.3708], ["N", 0.8333, 0.5, 0.3708], ["N", 0.0, 0.8333, 0.3708], ["N", 1.0, 0.3333, 0.3708], ["H", 0.3333, 1.0, 0.3486], ["H", 0.1667, 0.1667, 0.3486], ["H", 0.3333, 0.5, 0.3486], ["H", 0.5, 0.8333, 0.3486], ["H", 0.6667, 0.6667, 0.3486], ["H", 0.6667, 0.1667, 0.3486], ["H", 0.8333, 0.5, 0.3486], ["H", 0.0, 0.8333, 0.3486], ["H", 1.0, 0.3333, 0.3486], ["Ga", 0.0055, 0.5082, 0.0012], ["Ga", 0.1711, 0.8345, 0.9985], ["Ga", 0.9997, 0.0013, 0.9978], ["Ga", 0.1701, 0.336, 0.0085], ["Ga", 0.3369, 0.6698, 0.9988], ["Ga", 0.3381, 0.1653, 0.9973], ["Ga", 0.4996, 0.4957, 0.0003], ["Ga", 0.6678, 0.8343, 0.9995], ["Ga", 0.5053, 0.0009, 0.9983], ["Ga", 0.6684, 0.3338, 0.0004], ["Ga", 0.8281, 0.6639, 0.9983], ["Ga", 0.8356, 0.1696, 0.9977], ["N", 0.1732, 0.6718, 0.0143], ["N", 0.3371, 0.0006, 0.013], ["N", 0.17, 0.1667, 0.0129], ["N", 0.3363, 0.5031, 0.0147], ["N", 0.5019, 0.8346, 0.0139], ["N", 0.4998, 0.3305, 0.0142], ["N", 0.6642, 0.6658, 0.0139], ["N", 0.836, 0.0038, 0.0129], ["N", 0.6711, 0.1676, 0.0135], ["N", 0.835, 0.502, 0.0141], ["N", 0.0014, 0.8344, 0.0121], ["N", 0.001, 0.3351, 0.0139], ["Ga", 0.1684, 0.6685, 0.0564], ["Ga", 0.3342, 0.9997, 0.0555], ["Ga", 0.1673, 0.1639, 0.0566], ["Ga", 0.3362, 0.5032, 0.0574], ["Ga", 0.5003, 0.834, 0.0559], ["Ga", 0.4998, 0.3325, 0.0562], ["Ga", 0.6668, 0.667, 0.0561], ["Ga", 0.8335, 0.0005, 0.0556], ["Ga", 0.6668, 0.1662, 0.0559], ["Ga", 0.8329, 0.5008, 0.0563], ["Ga", 0.0001, 0.8329, 0.0552], ["Ga", 0.9974, 0.3331, 0.0571], ["N", 0.0, 0.5, 0.0705], ["N", 0.1667, 0.8333, 0.0705], ["N", 0.0, 0.0, 0.0705], ["N", 0.1667, 0.3333, 0.0705], ["N", 0.3333, 0.6667, 0.0705], ["N", 0.3333, 0.1667, 0.0705], ["N", 0.5, 0.5, 0.0705], ["N", 0.6667, 0.8333, 0.0705], ["N", 0.5, 0.0, 0.0705], ["N", 0.6667, 0.3333, 0.0705], ["N", 0.8333, 0.6667, 0.0705], ["N", 0.8333, 0.1667, 0.0705], ["Ga", 0.0, 0.5, 0.1131], ["Ga", 0.1667, 0.8333, 0.1131], ["Ga", 0.0, 0.0, 0.1131], ["Ga", 0.1667, 0.3333, 0.1131], ["Ga", 0.3333, 0.6667, 0.1131], ["Ga", 0.3333, 0.1667, 0.1131], ["Ga", 0.5, 0.5, 0.1131], ["Ga", 0.6667, 0.8333, 0.1131], ["Ga", 0.5, 0.0, 0.1131], ["Ga", 0.6667, 0.3333, 0.1131], ["Ga", 0.8333, 0.6667, 0.1131], ["Ga", 0.8333, 0.1667, 0.1131], ["N", 0.1667, 0.6667, 0.127], ["N", 0.3333, 1.0, 0.127], ["N", 0.1667, 0.1667, 0.127], ["N", 0.3333, 0.5, 0.127], ["N", 0.5, 0.8333, 0.127], ["N", 0.5, 0.3333, 0.127], ["N", 0.6667, 0.6667, 0.127], ["N", 0.8333, 1.0, 0.127], ["N", 0.6667, 0.1667, 0.127], ["N", 0.8333, 0.5, 0.127], ["N", 0.0, 0.8333, 0.127], ["N", 1.0, 0.3333, 0.127], ["Ga", 0.1667, 0.6667, 0.1697], ["Ga", 0.3333, 1.0, 0.1697], ["Ga", 0.1667, 0.1667, 0.1697], ["Ga", 0.3333, 0.5, 0.1697], ["Ga", 0.5, 0.8333, 0.1697], ["Ga", 0.5, 0.3333, 0.1697], ["Ga", 0.6667, 0.6667, 0.1697], ["Ga", 0.8333, 1.0, 0.1697], ["Ga", 0.6667, 0.1667, 0.1697], ["Ga", 0.8333, 0.5, 0.1697], ["Ga", 0.0, 0.8333, 0.1697], ["Ga", 1.0, 0.3333, 0.1697], ["N", 0.0, 0.5, 0.1836], ["N", 0.1667, 0.8333, 0.1836], ["N", 0.0, 0.0, 0.1836], ["N", 0.1667, 0.3333, 0.1836], ["N", 0.3333, 0.6667, 0.1836], ["N", 0.3333, 0.1667, 0.1836], ["N", 0.5, 0.5, 0.1836], ["N", 0.6667, 0.8333, 0.1836], ["N", 0.5, 0.0, 0.1836], ["N", 0.6667, 0.3333, 0.1836], ["N", 0.8333, 0.6667, 0.1836], ["N", 0.8333, 0.1667, 0.1836], ["Ga", 0.0, 0.5, 0.2262], ["Ga", 0.1667, 0.8333, 0.2262], ["Ga", 0.0, 0.0, 0.2262], ["Ga", 0.1667, 0.3333, 0.2262], ["Ga", 0.3333, 0.6667, 0.2262], ["Ga", 0.3333, 0.1667, 0.2262], ["Ga", 0.5, 0.5, 0.2262], ["Ga", 0.6667, 0.8333, 0.2262], ["Ga", 0.5, 0.0, 0.2262], ["Ga", 0.6667, 0.3333, 0.2262], ["Ga", 0.8333, 0.6667, 0.2262], ["Ga", 0.8333, 0.1667, 0.2262], ["N", 0.1667, 0.6667, 0.2402], ["N", 0.3333, 1.0, 0.2402], ["N", 0.1667, 0.1667, 0.2402], ["N", 0.3333, 0.5, 0.2402], ["N", 0.5, 0.8333, 0.2402], ["N", 0.5, 0.3333, 0.2402], ["N", 0.6667, 0.6667, 0.2402], ["N", 0.8333, 1.0, 0.2402], ["N", 0.6667, 0.1667, 0.2402], ["N", 0.8333, 0.5, 0.2402], ["N", 0.0, 0.8333, 0.2402], ["N", 1.0, 0.3333, 0.2402], ["H", 0.3333, 1.0, 0.2624], ["H", 0.1667, 0.1667, 0.2624], ["H", 0.3333, 0.5, 0.2624], ["H", 0.5, 0.8333, 0.2624], ["H", 0.6667, 0.6667, 0.2624], ["H", 0.6667, 0.1667, 0.2624], ["H", 0.8333, 0.5, 0.2624], ["H", 0.0, 0.8333, 0.2624], ["H", 1.0, 0.3333, 0.2624], ["Ho", 0.0902, 0.8038, 0.7416], ["O", 0.346, 0.1566, 0.9575], ["O", 0.8188, 0.4726, 0.7199], ["Ho", 0.821, 0.7613, 0.6782], ["O", 0.8832, 0.7295, 0.8546], ["O", 0.3348, 0.1608, 0.6529], ["O", 0.9896, 0.1338, 0.7744], ["O", 0.0266, 0.3884, 0.9108], ["O", 0.7757, 0.2343, 0.7738], ["O", 0.2267, 0.7737, 0.7782], ["Ho", 0.2022, 0.1171, 0.8657], ["Ho", 0.1404, 0.6892, 0.6773], ["O", 0.9262, 0.2833, 0.7106], ["O", 0.334, 0.2765, 0.7769], ["Ho", 0.3706, 0.9677, 0.808], ["O", 0.8799, 0.0941, 0.8997], ["Ho", 0.8189, 0.6655, 0.8087], ["Ho", 0.8689, 0.9238, 0.7538], ["O", 0.6177, 0.2958, 0.6547], ["O", 0.32, 0.5732, 0.7936], ["O", 0.1002, 0.0109, 0.7393], ["O", 0.9917, 0.5113, 0.6531], ["Ho", 0.99, 0.2779, 0.8677], ["O", 0.2647, 0.8102, 0.9014], ["Ho", 0.1477, 0.0124, 0.6817], ["Ho", 0.4611, 0.3577, 0.6786], ["O", 0.5385, 0.0032, 0.898], ["O", 0.7752, 0.1885, 0.8469], ["O", 0.2475, 0.2367, 0.7017], ["Ho", 0.7506, 0.5456, 0.8815], ["O", 0.6238, 0.6138, 0.7026], ["O", 0.6427, 0.1146, 0.7009], ["Ho", 0.5427, 0.7349, 0.8073], ["O", 0.479, 0.8759, 0.8286], ["O", 0.4917, 0.6418, 0.8485], ["Ho", 0.4831, 0.6851, 0.6773], ["O", 0.5298, 0.19, 0.823], ["O", 0.0425, 0.939, 0.8938], ["Ho", 0.8369, 0.0785, 0.8093], ["O", 0.6808, 0.9308, 0.7727], ["Ho", 0.0401, 0.1966, 0.9303], ["O", 0.8631, 0.9863, 0.7106], ["Ho", 0.6734, 0.5254, 0.7387], ["O", 0.8785, 0.7351, 0.7603], ["Ho", 0.097, 0.7766, 0.8711], ["Ho", 0.5224, 0.6533, 0.9352], ["Ho", 0.8463, 0.9067, 0.8694], ["O", 0.3938, 0.1638, 0.8945], ["O", 0.9258, 0.5381, 0.7931], ["Ho", 0.5109, 0.3306, 0.9333], ["O", 0.0093, 0.0168, 0.9576], ["O", 0.9478, 0.6266, 0.9072], ["Ho", 0.7837, 0.3351, 0.8143], ["O", 0.3426, 0.6543, 0.9592], ["O", 0.6149, 0.5599, 0.7868], ["Ho", 0.7557, 0.0335, 0.6758], ["O", 0.7024, 0.4634, 0.8362], ["O", 0.118, 0.6275, 0.7245], ["O", 0.8489, 0.2094, 0.6494], ["O", 0.445, 0.7588, 0.7173], ["O", 0.1763, 0.8367, 0.9575], ["Ho", 0.8548, 0.3919, 0.9347], ["Ho", 0.1372, 0.5907, 0.8107], ["Ho", 0.1804, 0.6153, 0.927], ["O", 0.9932, 0.0999, 0.8447], ["Ho", 0.4871, 0.3577, 0.8111], ["O", 0.1531, 0.6301, 0.8542], ["O", 0.0198, 0.3579, 0.819], ["O", 0.0141, 0.7884, 0.6967], ["O", 0.6748, 0.8225, 0.6536], ["O", 0.6951, 0.3417, 0.8995], ["Ho", 0.9907, 0.8207, 0.9378], ["O", 0.4453, 0.061, 0.7651], ["Ho", 0.6211, 0.062, 0.7473], ["O", 0.1438, 0.4088, 0.752], ["Ho", 0.3401, 0.1536, 0.7409], ["O", 0.0234, 0.5227, 0.9621], ["O", 0.7958, 0.6138, 0.6487], ["Ho", 0.8156, 0.356, 0.6798], ["O", 0.663, 0.8384, 0.9598], ["Ho", 0.3774, 0.4635, 0.8755], ["O", 0.3011, 0.9796, 0.7079], ["O", 0.8556, 0.1915, 0.9566], ["Ho", 0.0669, 0.214, 0.7262], ["Ho", 0.1823, 0.327, 0.7945], ["O", 0.5465, 0.9732, 0.6482], ["O", 0.4754, 0.471, 0.9608], ["Ho", 0.3625, 0.9926, 0.93], ["Ho", 0.9428, 0.4189, 0.7465], ["O", 0.8145, 0.6674, 0.959], ["O", 0.9707, 0.9718, 0.653], ["O", 0.2039, 0.8749, 0.6511], ["O", 0.6697, 0.3356, 0.9608], ["Ho", 0.2922, 0.647, 0.7489], ["O", 0.521, 0.004, 0.9584], ["O", 0.2203, 0.9541, 0.8406], ["O", 0.3055, 0.6647, 0.6529], ["O", 0.3101, 0.3172, 0.8368], ["Ho", 0.5759, 0.1702, 0.8702], ["Ho", 0.4454, 0.7937, 0.8748], ["O", 0.6459, 0.8233, 0.8978], ["O", 0.1793, 0.275, 0.8917], ["O", 0.4554, 0.5054, 0.6501], ["O", 0.555, 0.5061, 0.9021], ["Ho", 0.461, 0.065, 0.6741], ["Ho", 0.688, 0.9998, 0.9299], ["O", 0.7753, 0.8552, 0.8197], ["O", 0.5237, 0.3225, 0.721], ["O", 0.3507, 0.6052, 0.9026]]}, "definitions": "The barrier for holes is the channel's valence edge less the insulator's, and that for electrons is the insulator's conduction edge less the channel's. By our own rule, the glass's valence edge passes over one filled level for every 20 anions, which in oxides usually puts it 0.2 to 0.7 eV under the highest, and with nitrogen can put it further. Its conduction edge passes over up to as many empty levels that are spread over fewer than ten atoms.", "run_times": ["r²SCAN and HSE06 on the channel's crystal in our DFT code (4 atoms): 11 s on 16 vCPUs (Intel Xeon).", "melt, quench and vibrations of the glass with PET-MAD, 6 runs (95 atoms): 888 to 1,069 s each on 4 vCPUs (Intel Xeon).", "r²SCAN relaxation of the glass in our DFT code, 6 runs (95 atoms): 86 to 418 s each on 16 vCPUs (AMD EPYC).", "levels of the glass in our DFT code, once with HSE06 and twice with dielectric-dependent PBE0, 6 runs (95 atoms): 182 to 625 s each on 16 vCPUs (AMD EPYC, Intel Xeon).", "melt and quench of the insulator on the channel with PET-MAD, 10 runs (277 atoms): 748 to 1,591 s each on 16 vCPUs (AMD EPYC, Intel Xeon).", "r²SCAN relaxation of the stack in our DFT code, 10 runs (367 atoms): 427 to 1,681 s each on 16 vCPUs (Intel Xeon)."]}